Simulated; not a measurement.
{"formula": "Rb2Se3", "space_group": "Cmc2_1", "property": "surface energy and band edges", "of": {"face": "(0 0 1)", "terminations": ["Rb, with 2 Se at 1.20 Å beneath it as cut", "Se, with Rb at 0.40 Å beneath it as cut"]}, "method": {"name": "r²SCAN+rVV10 on a slab", "program": "dft"}, "notes": ["The cut breaks 14.2 Rb–Se (3.50 to 4.23 Å) bonds per nm², besides 7.1 Rb–Se (4.34 to 4.49 Å) contacts, for the two new faces together.", "The slab's two sides differ, so its energy and stress are their means, and any pair of numbers is in the order of the terminations.", "The slab is bare and stoichiometric. A learned potential (PET-OMat) chose its cut."], "caution": "Some of these results are doubtful; see the notes after them.", "values": {"mean_surface_energy_J_per_m2": null, "ionisation_energy_eV": null, "electron_affinity_eV": null}, "structure": {"cell": {"a": 7.766, "b": 10.853, "c": 7.838}, "sites": [["Rb", "4a", 0, 0.0802, 0], ["Rb", "4a", 0, 0.402, 0.2209], ["Se", "4a", 0, 0.2893, 0.6699], ["Se", "8b", 0.2411, 0.3377, 0.8473]], "relaxed_in": "r²SCAN+rVV10", "starting_structure": "a measured one from the Crystallography Open Database", "slab": {"atoms": 30, "thickness_A": 23.5, "surface_cell": {"a": 6.67, "b": 6.67, "gamma": 108.8}}}, "ground_state": {"method": "r²SCAN+rVV10", "program": "dft", "energy_above_hull_meV_per_atom": 0, "magnetic_order": "none"}, "notes_on_the_results": {"notes": ["As cut, the slab has an electric field inside, from a polar cut or from charge that passes between its sides, and it wasn't relaxed. Another termination of this face needn't have one. Such a field tilts a slab's levels, and makes its energy depend on its thickness. So its figures are unreliable, and none is given as a value.", "The remaining notes are on the crystal's structure and ground state.", "At its size, the gap in r²SCAN+rVV10 is typically 20 to 40% too narrow, by our tests, and can be under half the real one."], "on_the_method": {"known_error": "None applies, since it gives no value."}}, "run_times": {"this_property": ["The learned potential PET-OMat, first guess at the structure, which DFT may not use (10 atoms): 9 s on 4 vCPUs (AMD EPYC).", "The learned potential PET-OMat, screening and relaxations of candidate slabs, 5 runs (at most 128 atoms): from 44 s (1 face) to 4.5 min (13 faces) on 16 vCPUs, summing to 11 min.", "r²SCAN+rVV10 relaxation in a fixed cell, 6 runs (cell with vacuum): from 24 s (20 atoms, 12 k-points, 5 steps) to 42 s (40 atoms, 9 k-points, 5 steps) on 16 vCPUs (AMD EPYC), summing to 3.4 min.", "r²SCAN+rVV10 single point, 23 runs: from 16 s (30 atoms, 9 k-points, cell with vacuum) to 12 min (100 atoms, 30 k-points, cell with vacuum) on 16 vCPUs (AMD EPYC), summing to 47 min.", "r²SCAN+rVV10 single point, 6 runs: from 25 s (10 atoms, 5×5×5 k-mesh) to 38 s (10 atoms, 105 k-points) on 4 vCPUs (AMD EPYC), summing to 3.1 min.", "r²SCAN+rVV10 single point with band energies, 3 runs (bands at 16 k-points, cell with vacuum): from 49 s (30 atoms, 20 k-points) to 81 s (40 atoms, 16 k-points) on 16 vCPUs (AMD EPYC), summing to 3.5 min.", "r²SCAN+rVV10 single point with band energies, 2 runs (10 atoms, bands at 1 k-point): 15 s (48 k-points) and 17 s (64 k-points) on 4 vCPUs (AMD EPYC).", "HSE06 single point with band energies (10 atoms, 48 k-points, bands at 1 k-point): 21 s on 16 vCPUs (AMD EPYC).", "HSE06 single point, 3 runs (9 k-points, cell with vacuum): from 60 s (20 atoms) to 2.5 min (30 atoms) on 16 vCPUs (AMD EPYC), summing to 5.6 min.", "Together these used 19 vCPU-hours.", "These runs were for 9 cuts of its faces together."]}}